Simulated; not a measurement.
{"property": "adsorption energy", "adsorbate": "CH4", "adsorbate_name": "methane", "adsorbate_formula": "CH4", "surface": "bare Mo(110)", "series": ["Adsorption of the hydrides of C, N, O and F on bare Mo(110), changing the element", "Adsorption of the fluoromethanes on bare Mo(110), changing the number of F", "Adsorption of CHx on bare Mo(110), changing the number of H", "Adsorption of compounds of C on bare Mo(110), changing the ligands", "Adsorption of the compounds MH4 on bare Mo(110), changing the central atom M", "Adsorption of CH4 on the close-packed faces of bare metals, changing the metal", "Adsorption of CH4 on the metals, nitrides and oxides that meet in selective deposition, changing the surface"], "definition": "The energy of the slab with one adsorbate, less those of the relaxed clean slab and the free adsorbate, so that a negative one means binding. It has no zero-point, thermal or spin–orbit term.", "method": "Plane-wave PAW DFT, with a dipole correction and Gaussian smearing of 0.2 eV, extrapolated to none. r²SCAN+rVV10 relaxed the slabs at a cutoff of 570 eV with a Γ-centred 3×3 mesh. rev-vdW-DF2 and vdW-DF2 each relaxed the lowest structure and its references again, with no search of its own (so a looser form may be lower in it) and with the slab scaled to its own lattice, at 510 eV (570 for vdW-DF2). The free adsorbate is in a box, at Γ with 0.01 eV of smearing. The DFT code's cutoffs are the middle of a smooth edge, and its single points have its search for lower electronic states. The slab's runs have no spin.", "slab": "The slab was cut from the bulk crystal, with 4 atomic layers. The lowest 2 are held at the bulk's places. Its cell has 64 Mo, and one adsorbate on one side, which is 0.89 per nm².", "search": "The learned potential PET-MAD with D3 and another learned potential proposed poses from 208 starts and 48 further moves. DFT took a few steps in 10 trials, and went on to relax 4. The search was for the whole molecule, and didn't look for its reactions, whose products may lie much lower. Starts were put in contact, so a barrier may lie between the gas and a structure here.", "known_errors": "Against 16 measured energies of NH₃ and small organic molecules on Cu, Ag, Au and Pt, r²SCAN+rVV10 failed our check. It missed them by 0.22 eV on average (31% of their mean), always binding too strongly, and changes between like cases by 0.22 eV (42%). The other methods' errors in the energies were 11% in rev-vdW-DF2, 34% in vdW-DF2 and 55% in RPBE (4 cases). Against the RPA on its own structures, on Cu, Ru, Mo and TiN, r²SCAN+rVV10 bound molecules more strongly by 0.42 eV on average (44%, in 38 cases), and atoms and radicals by 0.45 eV (12%, in 17). rev-vdW-DF2 did so by 21% and 13%. In 70 random cases, two searches that were at least as thorough as this one differed by over 0.05 eV in five (by up to 1.2 eV, or about 50%), and in a sixth only one of them found a minimum with the molecule whole. So a lower structure is missed in a few per cent or more. In 25 cases, 1.3 to 2 times the area moved the energy by 0.02 eV on average (1%), and 0.19 at most. On ten metallic faces two more held layers moved CO's and O's energies by 0.06 eV on average (2%), and by 0.13 at most.", "adsorption_energy_eV": {"r²SCAN+rVV10": -0.18, "rev-vdW-DF2": -0.12, "vdW-DF2": -0.11}, "agreement": "The 3 functionals agree on the sign. They span 0.07 eV, or 39% of r²SCAN+rVV10's value.", "in_r²SCAN+rVV10": {"geometry": {"about": "A bond here is a distance within 0.4 Å of the sum of two covalent radii, or 0.3 Å with H, and a partial one within about 0.7 Å.", "binding": "Its C is near enough to the surface's Mo for a long or partial bond.", "bonds_to_the_surface": {"adsorbate C (which had bonds to 4 H) to surface Mo": {"ang": [2.95], "bond_index_ICOBI": [0.05]}}, "height_of_its_lowest_C_over_the_outermost_Mo_ang": 3.01, "its_most_changed_bonds_free_and_adsorbed_ang": {"C–H": [[1.087, 1.101], [1.088, 1.1], [1.087, 1.088], [1.088, 1.088]]}, "largest_move_in_the_slab_but_for_H_ang": {"Mo": 0.06}, "shortest_distance_to_its_periodic_images_ang": 9.46}, "parts_of_the_energy_eV": {"straining_the_slab": 0.03, "straining_the_adsorbate": 0.01, "joining_the_two_in_those_shapes": -0.22}, "rVV10's_term_within_the_whole_eV": -0.15, "bader_charges_e": {"net_on_the_adsorbate's_atoms": -0.04, "at_its_closest_bonds_before_and_after": {"adsorbate C (which had bonds to 4 H)": [0.02, -0.05], "surface Mo": [-0.07, 0.03]}}, "dipole_of_the_free_adsorbate_debye": 0.0, "work_function_clean_and_covered_eV": [4.74, 4.41], "d_band_centre_of_the_clean_site_from_the_fermi_level_eV": {"Mo": -0.22}, "vibrations": {"about": "Harmonic and unscaled. The slab is fixed. Modes against the surface are rough, and those under 100 cm⁻¹ aren't listed.", "free_per_cm": [3151, 3149, 3149, 3031, 1561, 1561, 1326, 1325, 1325], "adsorbed_per_cm": [3156, 3093, 2968, 2894, 1538, 1504, 1323, 1317, 1236, 204, 128, 101], "change_of_zero_point_energy_on_adsorption_eV": 0.01}, "other_relaxed_structures": [{"binding": "Its H is near enough to the surface's Mo for a long or partial bond.", "closest_bonds": ["adsorbate H (which had bonds to 1 C) to surface Mo, 2.50 Å"], "energy_from_the_same_zero_eV": -0.16}], "structure": {"about": "In Å, from the slab's nearest atom, with z along the outward normal.", "cell_ang": [[10.891, 0.0, 0.0], [-3.63, 10.268, 0.0], [0.0, 0.0, 24.0]], "adsorbate": ["C 0.00 0.00 2.95", "H 0.74 -0.52 2.33", "H -0.52 -0.74 3.56", "H -0.74 0.53 2.33", "H 0.52 0.74 3.55"], "nearest_atoms_of_the_slab": ["Mo 0.00 0.00 0.00", "Mo 2.74 0.00 -0.08", "Mo 0.91 -2.58 -0.08", "Mo -0.91 2.58 -0.08", "Mo -2.74 0.00 -0.08", "Mo 1.82 2.58 -0.07", "Mo -1.82 -2.58 -0.07", "Mo -3.63 2.57 -0.06", "Mo 3.63 -2.57 -0.06", "Mo 1.81 -1.28 -2.19"]}}, "as_the_other_functionals_relaxed_it": {"rev-vdW-DF2": {"lattice_longer_by_percent": 0.1, "binding": "No atom of it is within bonding distance of the surface, and it has no ordinary hydrogen bond.", "distance_from_its_H_to_Mo_ang": 2.93}, "vdW-DF2": {"lattice_longer_by_percent": 2.7, "binding": "No atom of it is within bonding distance of the surface, and it has no ordinary hydrogen bond.", "distance_from_its_H_to_Mo_ang": 3.48}}, "orbital_levels_from_the_vacuum_eV": {"about": "An empty level within 1.2 eV of the vacuum is left out.", "r²SCAN+rVV10": {"free_adsorbate": {"highest_filled": -9.78}}}, "runs_below": "They are those on the slab with its adsorbate, and any that ran out of memory. The references' had like inputs, and are left out with their warnings. The first steps were stopped after six on purpose, which the DFT code can call a failure.", "run_times": ["relaxations with a learned potential, and not DFT (69 atoms): 13 s on one shared H100.", "search for poses with the learned potential PET-MAD-S 1.6.0 and D3 (69 atoms): 757 s on 16 vCPUs (AMD EPYC).", "r²SCAN+rVV10 first steps from several poses in the DFT code, 3 runs (69 atoms): 991 to 1,997 s each on 8 vCPUs (AMD EPYC).", "r²SCAN+rVV10 relaxation, 4 runs (69 atoms): 179 to 1,003 s each on 8 vCPUs (AMD EPYC).", "r²SCAN+rVV10 forces at displaced structures, for vibrations, in the DFT code (69 atoms): 3,964 s on 8 vCPUs (AMD EPYC).", "r²SCAN+rVV10 single point, 2 runs (69 atoms): 384 to 683 s each on 8 vCPUs (AMD EPYC).", "rev-vdW-DF2 relaxation (69 atoms): 1,296 s on 8 vCPUs (Intel Xeon).", "rev-vdW-DF2 single point (69 atoms): 156 s on 8 vCPUs (AMD EPYC).", "vdW-DF2 relaxation (69 atoms): 820 s on 8 vCPUs (AMD EPYC).", "vdW-DF2 single point (69 atoms): 168 s on 8 vCPUs (Intel Xeon)."]}